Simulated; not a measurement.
{"formula": "La2Co7", "space_group": "R-3m", "property": "orbital make-up of the electronic states", "method": {"name": "r²SCAN, with Löwdin's projections of the states", "program": "our DFT code", "known_error": "In our tests on 61 crystals, our DFT code and VASP agreed within 0.05 eV on a centre and 1 point on a share nine times in ten, but another choice of orbitals often changes a share by 10 to 60% of itself, and typically moves a centre by 0.1 eV, or by 0.3 for an early metal's d and 0.7 for a metal's p."}, "notes": ["Our DFT code projects the states on free atoms' orbitals, made orthogonal by Löwdin's method, and our own script averages over energy, so counts and shares are approximate.", "A shell's centre is the mean energy of the middle 80% of its filled states, over all its element's atoms, and its marks are the means around their 10% and 90% points. Its count includes its share of the bonds, so a formally empty shell has one too.", "Energies are from the Fermi level, and states are counted down to −12 eV, or −17 for La 5d. A shell may have gaps between its marks, so its centre is a mean and needn't be a level. Weight in a distant band can pull a mark far out, and the centre too.", "Densities of states are of both spins, and are converged to about 5%, except beside narrow peaks and in dips. Those at the Fermi level are averaged over about 0.1 eV, so beside a steep edge they take in its tail.", "The rest of the states lies in shells that aren't named, such as most elements' outer s, or in no orbital, as between the atoms. Most metals' empty p shells aren't projected on, so their neighbours' counts and shares take in part of that weight.", "The d shell of La is wide enough to take in part of the neighbours' states, so its weight in the filled states and at the Fermi level can be too high.", "The f shell of La is empty in the free atom, so its count is mixed in from other states, and its weight in the filled states and at the Fermi level depends much on the projection.", "The remaining notes are on the crystal's structure and ground state.", "r²SCAN puts the magnetic metals Cr, Fe and Co too low in energy beside many of their compounds, so one that has been made can seem unstable, most of all where that element is among its competing phases.", "r²SCAN can give a metal moments that are too large, or that the real one lacks, and can choose the wrong order."], "values": {"filled_shells": {"La 5d": {"electrons_per_atom": 2.6, "centre_eV": -2.66, "lower_mark_eV": -5.1, "upper_mark_eV": -0.7}, "La 4f": {"electrons_per_atom": 0.2, "centre_eV": -1.75, "lower_mark_eV": -3.7, "upper_mark_eV": -0.3}, "Co 3d": {"electrons_per_atom": 7.8, "centre_eV": -2.47, "lower_mark_eV": -4.2, "upper_mark_eV": -0.8}}, "states_at_the_fermi_level_per_eV_per_atom": 0.9, "mean_states_per_eV_per_atom_in_ranges_from_the_fermi_level": {"−1.5 to 0 eV": 1.09, "−0.3 to 0 eV": 0.8, "0 to 0.3 eV": 0.82, "0 to 1.5 eV": 1.09}, "shares_at_the_fermi_level_percent": {"Co 3d": 79, "La 5d": 9, "La 4f": 2, "the rest": 10}, "states_at_the_fermi_level_per_eV_per_atom_of_its_element": {"La 5d": 0.35, "La 4f": 0.097, "Co 3d": 0.91}}, "structure": {"cell": {"a": 5.161, "c": 36.141}, "sites": [["La", "6c", 0, 0, 0.3497], ["La", "6c", 0, 0, 0.4489], ["Co", "3a", 0, 0, 0], ["Co", "6c", 0, 0, 0.1169], ["Co", "6c", 0, 0, 0.2249], ["Co", "9d", 0.5, 0, 0.5], ["Co", "18h", 0.1568, 0.8432, 0.9397]], "relaxed_in": "r²SCAN", "starting_structure": "a calculated one from the Materials Project"}, "ground_state": {"method": "r²SCAN", "program": "our DFT code", "energy_above_hull_meV_per_atom": 91, "magnetic_order": "ferromagnetic"}, "notes_on_the_results": {"notes": ["Within 1.5 eV of the Fermi level the density of states, per eV and atom and averaged over about 0.1 eV, is highest (1.63) at the lower end of that range. Within 1.5 eV of the Fermi level it is lowest (0.70) at +0.25 eV."]}, "run_times": {"this_property": ["Our DFT code, r²SCAN single point with density of states (18 atoms, 8×8×8 k-mesh, 15×15×15 k-mesh for the density of states, spin-polarised): 10 min on 16 vCPUs (AMD EPYC)."]}}